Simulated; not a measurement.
{"material": "amorphous Al₀.₈Mg₀.₂O₁.₄ on monolayer MoSe₂", "family": "amorphous insulators on monolayer channels", "design": {"channel": "MoSe2", "host": "Al", "guest": "Mg", "share": 0.2, "nitrogen": 0}, "what": "one cell of amorphous Al₀.₈Mg₀.₂O₁.₄", "formula": "Al40Mg10O70", "method": "Quenched from the melt with the learned potential PET-MAD, which also gave the vibrations, and relaxed with its cell in r²SCAN (our DFT code). The gap with vibrations is from one snapshot, so its difference from the gap at rest is noisy. A gap is at Γ. It passes over one filled level for every 20 anions, and up to as many empty ones that are spread over fewer than ten atoms. Our DFT code is version 0.2.0, and VASP is version 6.6.1, in our patched build r10. PET-MAD gives forces in two ways, as the gradient of its energy and by a quicker direct prediction, which needn't agree with it. This cell was quenched with the gradient, and the glasses in the method's own check against measurements with the direct forces. The optical permittivity is from r²SCAN in VASP.", "check_against_measurements": {"summary": "This method failed its check, against 20 barriers for holes by photoemission on MoS₂ and WS₂ of one or more layers. A change of insulator was 1.31 eV off (root mean square), where 0.5 was allowed and predicting no change gives 1.28. The values were 1.0 eV off, and the worst, one each of TiO₂ and ZnO, 2.5 eV. Three changes of channel on silica were 0.95 eV off, against 0.57. Six conduction edges by internal photoemission were from 0.4 eV too low to 1.4 eV too high. These figures are from before hydrogen was tethered to the anions in the melt. The channel's gap, which the barrier for electrons subtracts, is unchecked, as are the density, the permittivity and the bonds.", "properties": {}}, "caveats": ["By our own rule, a cell is partly crystallised if its cations' strongest Bragg peak is over half a perfect crystal's. Glassy ones have 0.15 to 0.4 of it, and some lie between.", "The hybrid's gaps of these glasses can miss those of real films by about 2 eV either way. Silica's is 9.9 eV against a measured 8.9 (Afanas'ev and Stesmans, 2000)."], "quench_ps": 13.8, "partly_crystallised": false, "density_g_cm3": 2.941, "optical_permittivity_zz": 2.671, "gap_ev": {"r2scan": 4.218, "hse06": 5.29, "dielectric_dependent_pbe0": 7.267, "dielectric_dependent_pbe0_with_vibrations": 6.928}, "cations": {"Al": {"anions_around": 4.45, "median_bond_angstrom": 1.807}, "Mg": {"anions_around": 5.2, "median_bond_angstrom": 2.05}}, "largest_force_left_ev_angstrom": 0.033, "structure_from_learned_potential": {"lattice_angstrom": [[11.14, 0.0, 0.0], [0.0, 11.14, 0.0], [0.0, 0.0, 11.14]], "sites_fractional": [["O", 0.395, 0.618, 0.5726], ["O", 0.176, 0.967, 0.9053], ["Mg", 0.4811, 0.4802, 0.5012], ["O", 0.6934, 0.1321, 0.5331], ["O", 0.3237, 0.7951, 0.9687], ["Al", 0.4188, 0.1671, 0.7668], ["Al", 0.658, 0.8973, 0.2153], ["O", 0.8933, 0.4061, 0.9038], ["O", 0.4994, 0.4654, 0.6994], ["Mg", 0.8093, 0.0341, 0.0765], ["O", 0.2797, 0.1972, 0.2949], ["O", 0.5147, 0.7507, 0.6931], ["Al", 0.7282, 0.5353, 0.557], ["O", 0.9466, 0.6598, 0.2676], ["Al", 0.5905, 0.1416, 0.2562], ["O", 0.5137, 0.8422, 0.1565], ["Al", 0.6683, 0.384, 0.3324], ["O", 0.4743, 0.2103, 0.6295], ["O", 0.3719, 0.0061, 0.7414], ["Al", 0.0022, 0.3192, 0.5082], ["Al", 0.5043, 0.7309, 0.5199], ["Mg", 0.3397, 0.8817, 0.1339], ["Al", 0.4148, 0.276, 0.0268], ["Al", 0.7632, 0.3191, 0.9183], ["Al", 0.0426, 0.0941, 0.5054], ["O", 0.8759, 0.6577, 0.9602], ["O", 0.6567, 0.0023, 0.3448], ["O", 0.1044, 0.7967, 0.3757], ["Al", 0.2406, 0.6758, 0.9049], ["O", 0.6094, 0.6156, 0.4991], ["Mg", 0.0178, 0.6113, 0.4398], ["O", 0.5013, 0.1868, 0.3884], ["O", 0.8249, 0.9595, 0.4911], ["Al", 0.8025, 0.0987, 0.3785], ["O", 0.1879, 0.5677, 0.0069], ["Al", 0.8612, 0.9441, 0.6503], ["Mg", 0.0121, 0.5435, 0.9503], ["O", 0.8129, 0.177, 0.9634], ["O", 0.1009, 0.0366, 0.3674], ["O", 0.6789, 0.7463, 0.2955], ["Al", 0.0696, 0.7451, 0.2288], ["Al", 0.2629, 0.0548, 0.3572], ["Al", 0.1767, 0.2927, 0.8543], ["Al", 0.2925, 0.5432, 0.1277], ["O", 0.0936, 0.7504, 0.8802], ["Al", 0.2171, 0.4589, 0.3892], ["O", 0.1106, 0.1132, 0.1306], ["O", 0.4687, 0.612, 0.8941], ["O", 0.9553, 0.5864, 0.7597], ["O", 0.883, 0.0489, 0.2436], ["Al", 0.0324, 0.0137, 0.2226], ["O", 0.8899, 0.8015, 0.7268], ["Al", 0.6613, 0.9716, 0.5158], ["Al", 0.1153, 0.8543, 0.5183], ["Al", 0.4403, 0.6106, 0.7362], ["O", 0.9133, 0.3624, 0.6292], ["O", 0.5121, 0.9016, 0.5206], ["O", 0.6321, 0.6446, 0.0775], ["O", 0.2998, 0.0656, 0.509], ["O", 0.6381, 0.0493, 0.1328], ["Al", 0.6279, 0.4369, 0.7793], ["Al", 0.5291, 0.5278, 0.019], ["O", 0.2987, 0.9136, 0.2973], ["Al", 0.279, 0.7541, 0.3487], ["O", 0.6617, 0.3804, 0.5055], ["O", 0.2836, 0.2437, 0.755], ["O", 0.2745, 0.8296, 0.5472], ["O", 0.6945, 0.7565, 0.8706], ["O", 0.0358, 0.9623, 0.5937], ["O", 0.7669, 0.8606, 0.1041], ["Al", 0.7961, 0.6349, 0.3237], ["O", 0.5143, 0.9121, 0.8941], ["O", 0.4321, 0.6168, 0.1394], ["O", 0.1075, 0.4231, 0.8142], ["Al", 0.3408, 0.9358, 0.8884], ["Al", 0.0244, 0.7235, 0.7398], ["O", 0.694, 0.9296, 0.674], ["O", 0.9171, 0.1875, 0.4602], ["Al", 0.9598, 0.4286, 0.7617], ["O", 0.2522, 0.2556, 0.0026], ["O", 0.4839, 0.1937, 0.9079], ["O", 0.0735, 0.1784, 0.8917], ["O", 0.4044, 0.4291, 0.0414], ["Mg", 0.5038, 0.7568, 0.9911], ["Al", 0.7537, 0.7299, 0.0231], ["Al", 0.8133, 0.6664, 0.8041], ["O", 0.2744, 0.6491, 0.7528], ["Al", 0.5782, 0.2336, 0.5189], ["Al", 0.9306, 0.1109, 0.8737], ["Al", 0.6061, 0.8489, 0.7762], ["Al", 0.4076, 0.2961, 0.3144], ["O", 0.7489, 0.4972, 0.2733], ["O", 0.0608, 0.8727, 0.1334], ["O", 0.9335, 0.9747, 0.9528], ["Mg", 0.8017, 0.2192, 0.6446], ["Al", 0.5341, 0.696, 0.2334], ["O", 0.2201, 0.6896, 0.2088], ["O", 0.1175, 0.2231, 0.5534], ["Al", 0.3755, 0.9547, 0.5864], ["O", 0.7086, 0.3021, 0.7672], ["O", 0.3454, 0.0295, 0.0254], ["O", 0.2156, 0.6113, 0.4384], ["O", 0.5134, 0.4173, 0.3228], ["O", 0.4366, 0.7187, 0.3649], ["Al", 0.0565, 0.8824, 0.9675], ["Mg", 0.1834, 0.2697, 0.174], ["O", 0.3308, 0.3721, 0.4571], ["O", 0.7298, 0.5515, 0.7187], ["O", 0.4771, 0.2266, 0.1655], ["Al", 0.2498, 0.6685, 0.5925], ["O", 0.0903, 0.7144, 0.5991], ["O", 0.7163, 0.2322, 0.303], ["Al", 0.1884, 0.1013, 0.9933], ["Mg", 0.2919, 0.2375, 0.5729], ["Mg", 0.525, 0.0513, 0.0056], ["O", 0.6377, 0.4262, 0.9429], ["O", 0.8469, 0.6003, 0.4774], ["O", 0.2402, 0.4316, 0.2328], ["O", 0.8856, 0.087, 0.7246], ["O", 0.0643, 0.4345, 0.4251]]}, "structure_after_r2scan": {"lattice_angstrom": [[11.276, -0.011, 0.019], [-0.011, 11.136, -0.146], [0.019, -0.146, 10.982]], "sites_fractional": [["O", 0.3966, 0.6178, 0.5706], ["O", 0.1765, 0.9633, 0.9034], ["Mg", 0.4829, 0.481, 0.4984], ["O", 0.6937, 0.1337, 0.5335], ["O", 0.3251, 0.792, 0.9652], ["Al", 0.4162, 0.167, 0.7658], ["Al", 0.6581, 0.898, 0.2153], ["O", 0.891, 0.4064, 0.9053], ["O", 0.5017, 0.4639, 0.6939], ["Mg", 0.8079, 0.0346, 0.0751], ["O", 0.2826, 0.1961, 0.2931], ["O", 0.5155, 0.7504, 0.6935], ["Al", 0.7268, 0.5377, 0.5553], ["O", 0.9467, 0.6617, 0.2673], ["Al", 0.5925, 0.1424, 0.2555], ["O", 0.5146, 0.8437, 0.1573], ["Al", 0.6692, 0.3844, 0.3307], ["O", 0.4735, 0.2081, 0.6285], ["O", 0.3711, 0.0061, 0.7417], ["Al", 0.0037, 0.3182, 0.5073], ["Al", 0.5049, 0.7312, 0.5199], ["Mg", 0.3406, 0.8781, 0.1335], ["Al", 0.4127, 0.2769, 0.0265], ["Al", 0.7618, 0.3196, 0.9181], ["Al", 0.0419, 0.093, 0.5071], ["O", 0.8722, 0.657, 0.9606], ["O", 0.6576, 0.0042, 0.3449], ["O", 0.1066, 0.7965, 0.3796], ["Al", 0.2348, 0.6754, 0.9048], ["O", 0.6101, 0.6169, 0.4967], ["Mg", 0.0165, 0.6102, 0.4392], ["O", 0.5044, 0.1885, 0.3883], ["O", 0.8231, 0.9589, 0.4906], ["Al", 0.8014, 0.0989, 0.379], ["O", 0.1863, 0.5672, 0.0062], ["Al", 0.8601, 0.9426, 0.6505], ["Mg", 0.0084, 0.5432, 0.9571], ["O", 0.8136, 0.1791, 0.9639], ["O", 0.1006, 0.04, 0.3649], ["O", 0.6789, 0.7484, 0.2967], ["Al", 0.0707, 0.7461, 0.2303], ["Al", 0.2605, 0.055, 0.3551], ["Al", 0.1754, 0.2925, 0.8547], ["Al", 0.2916, 0.5442, 0.1268], ["O", 0.0909, 0.7486, 0.8819], ["Al", 0.2176, 0.458, 0.3894], ["O", 0.1089, 0.1135, 0.1293], ["O", 0.4791, 0.6082, 0.8912], ["O", 0.9523, 0.5853, 0.7575], ["O", 0.8827, 0.0506, 0.2427], ["Al", 0.0301, 0.0162, 0.2209], ["O", 0.8886, 0.8008, 0.7263], ["Al", 0.662, 0.972, 0.5167], ["Al", 0.1193, 0.8524, 0.5254], ["Al", 0.4428, 0.6091, 0.7347], ["O", 0.9135, 0.3623, 0.6285], ["O", 0.5139, 0.9029, 0.5216], ["O", 0.6308, 0.6448, 0.0804], ["O", 0.2988, 0.0653, 0.5085], ["O", 0.6383, 0.0487, 0.1303], ["Al", 0.6263, 0.4378, 0.7797], ["Al", 0.5277, 0.5272, 0.0203], ["O", 0.298, 0.9121, 0.2982], ["Al", 0.2796, 0.7541, 0.3505], ["O", 0.6621, 0.3821, 0.5045], ["O", 0.2836, 0.2448, 0.7548], ["O", 0.2771, 0.8285, 0.5494], ["O", 0.6944, 0.7588, 0.872], ["O", 0.0349, 0.9619, 0.5938], ["O", 0.7681, 0.8616, 0.1056], ["Al", 0.7961, 0.6379, 0.3241], ["O", 0.5128, 0.9122, 0.8945], ["O", 0.4303, 0.6196, 0.138], ["O", 0.1044, 0.4212, 0.8163], ["Al", 0.3413, 0.9334, 0.8874], ["Al", 0.0202, 0.7218, 0.7406], ["O", 0.6948, 0.9298, 0.6758], ["O", 0.9173, 0.1854, 0.4621], ["Al", 0.9592, 0.4282, 0.7634], ["O", 0.2522, 0.2542, 0.0034], ["O", 0.4819, 0.1932, 0.9074], ["O", 0.0752, 0.1768, 0.8907], ["O", 0.4023, 0.4298, 0.0398], ["Mg", 0.5054, 0.7562, 0.9881], ["Al", 0.7515, 0.7289, 0.0254], ["Al", 0.8116, 0.6664, 0.8038], ["O", 0.2779, 0.6442, 0.754], ["Al", 0.5801, 0.2355, 0.522], ["Al", 0.9322, 0.1125, 0.8753], ["Al", 0.6067, 0.8494, 0.7768], ["Al", 0.4106, 0.2935, 0.314], ["O", 0.7508, 0.4973, 0.2745], ["O", 0.0604, 0.8723, 0.1345], ["O", 0.9358, 0.977, 0.9533], ["Mg", 0.8052, 0.2186, 0.6435], ["Al", 0.5348, 0.6983, 0.2327], ["O", 0.2194, 0.6899, 0.2082], ["O", 0.1175, 0.2238, 0.5533], ["Al", 0.3766, 0.9565, 0.5837], ["O", 0.7086, 0.3036, 0.7645], ["O", 0.343, 0.028, 0.0268], ["O", 0.2171, 0.6105, 0.4385], ["O", 0.5152, 0.4157, 0.3205], ["O", 0.4362, 0.7203, 0.365], ["Al", 0.0562, 0.884, 0.9681], ["Mg", 0.1822, 0.2694, 0.1762], ["O", 0.3315, 0.3726, 0.4554], ["O", 0.7272, 0.5522, 0.7192], ["O", 0.4784, 0.2247, 0.1626], ["Al", 0.2525, 0.6669, 0.5938], ["O", 0.0948, 0.7138, 0.6038], ["O", 0.7175, 0.2326, 0.3013], ["Al", 0.1894, 0.1, 0.9919], ["Mg", 0.2914, 0.2388, 0.5716], ["Mg", 0.5206, 0.0545, 0.008], ["O", 0.6362, 0.4239, 0.9457], ["O", 0.8465, 0.6042, 0.4791], ["O", 0.2377, 0.4328, 0.2305], ["O", 0.8854, 0.0872, 0.7249], ["O", 0.066, 0.433, 0.4251]]}, "run_times": ["r²SCAN and HSE06 on the channel in our DFT code, 2 runs (3 to 12 atoms): 10 to 58 s each on 16 vCPUs (AMD EPYC).", "melt and quench of the film with PET-MAD, 16 runs (156 atoms): 2,537 to 3,203 s each on 4 vCPUs (AMD EPYC).", "relaxation of the sheet on the film with PET-MAD and D3, 16 runs (192 atoms): 415 to 857 s each on 4 vCPUs (AMD EPYC).", "r²SCAN+rVV10 relaxation of the stack in our DFT code, 16 runs (192 atoms): 64 to 201 s each on 16 vCPUs (AMD EPYC, Intel Xeon).", "melt, quench and vibrations of the glass with PET-MAD, on its energy's gradient, 6 runs (120 atoms): 5,809 to 6,019 s each on 4 vCPUs (AMD EPYC).", "r²SCAN relaxation of the glass in our DFT code, 6 runs (120 atoms): 62 to 354 s each on 16 vCPUs (AMD EPYC, Intel Xeon).", "levels of the glass in our DFT code, once with HSE06 and twice with dielectric-dependent PBE0, 6 runs (120 atoms): 157 to 385 s each on 16 vCPUs (AMD EPYC, Intel Xeon)."]}